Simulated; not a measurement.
{"formula": "W18O49", "space_group": "P2/m", "property": "relaxed structure and ground state", "method": {"name": "r²SCAN+U (U = 3 eV on W)", "program": "dft", "in_general": "The crystal is relaxed with density functional theory in a plane-wave PAW code, using r²SCAN+U, with spin. That is r²SCAN, a meta-GGA functional, with Dudarev's U of 1.4 eV on Ti, 1 eV on V, 1 eV on Cr, 1.7 eV on Mn, 2.5 eV on Fe, 2.3 eV on Co, 2.4 eV on Ni, 2.7 eV on Mo and 3 eV on W. DFT starts from a learned potential's guess (PET-MAD or PET-OMat) where that lies near the starting structure, and from the starting structure too where the guess goes far. A few collinear magnetic orders are tried wherever a moment survives, and the relaxation keeps the starting symmetry unless such an order, or an order of the orbitals, lowers it. All this is at 0 K, for perfectly ordered crystals, without zero-point energy, spin–orbit coupling or long-range dispersion forces. Each U acts on the metal's d orbitals, made orthogonal to its neighbours' orbitals. Shinagawa et al. fitted the values to oxides' enthalpies and cathodes' voltages (2026, arXiv:2611.35542), and we refitted V's and Fe's to measured enthalpies, since theirs act on other orbitals and are too strong on these. With a U the d electrons can settle in several states. So where a magnetic ion's electrons have a choice of orbitals, or a magnet has little or no gap, the DFT code searches for the lowest state within the cell. Where its orbitals have less symmetry than the crystal, the atoms are free to follow. Bonding puts some charge into orbitals that are formally empty, most often under 0.4 of an electron for each orbital and spin, but up to about 0.75 in those that point at the anions around trivalent or tetravalent Mn or Ni. So a d shell's printed occupations add up to more than its ion's count, by about 0.3 for a divalent ion in an oxide, 1 for a trivalent one, 2 for a tetravalent one, and 2 to 4.5 where it is formally empty.", "caveats": ["The reference energies of O₂, F₂, Cl₂ and each metal with a U, and most values of U, were fitted to measured formation enthalpies, which may have included this crystal's.", "This is the oxide that is also written WO₂.₇₂."]}, "caution": "Some of these results are doubtful; see the notes after them.", "structure": {"cell": {"a": 13.98, "b": 3.787, "c": 17.95, "beta": 110.14}, "sites": [["W", "2m", 0.0239, 0, 0.7764], ["W", "2m", 0.0797, 0, 0.579], ["W", "2m", 0.1267, 0, 0.0833], ["W", "2m", 0.1938, 0, 0.4175], ["W", "2m", 0.2513, 0, 0.7571], ["W", "2m", 0.286, 0, 0.9486], ["W", "2m", 0.3445, 0, 0.28], ["W", "2m", 0.3729, 0, 0.6274], ["W", "2m", 0.5001, 0, 0.8578], ["O", "1a", 0, 0, 0], ["O", "2m", 0.0279, 0, 0.1464], ["O", "2m", 0.0788, 0, 0.4659], ["O", "2m", 0.0881, 0, 0.3119], ["O", "2m", 0.1037, 0, 0.6962], ["O", "2m", 0.1756, 0, 0.8381], ["O", "2m", 0.2067, 0, 0.0221], ["O", "2m", 0.2275, 0, 0.1897], ["O", "2m", 0.2311, 0, 0.6378], ["O", "2m", 0.2903, 0, 0.358], ["O", "2m", 0.3089, 0, 0.5214], ["O", "2m", 0.3583, 0, 0.8679], ["O", "2m", 0.3867, 0, 0.7443], ["O", "2m", 0.4131, 0, 0.1947], ["O", "2m", 0.414, 0, 0.0404], ["O", "2m", 0.4886, 0, 0.3512], ["O", "2n", 0.0349, 0.5, 0.7751], ["O", "2n", 0.0782, 0.5, 0.5792], ["O", "2n", 0.1252, 0.5, 0.0877], ["O", "2n", 0.1932, 0.5, 0.4198], ["O", "2n", 0.2509, 0.5, 0.7575], ["O", "2n", 0.2844, 0.5, 0.9478], ["O", "2n", 0.3519, 0.5, 0.2785], ["O", "2n", 0.3717, 0.5, 0.6324], ["O", "2n", 0.4873, 0.5, 0.8572]], "relaxed_in": "r²SCAN+U (U = 3 eV on W)", "starting_structure": "a calculated one from the Materials Project", "before_relaxation": {"space_group": "P2/m", "cell": {"a": 14.199, "b": 3.859, "c": 18.287, "beta": 109.71}, "sites": [["W", "2m", 0.0254, 0, 0.7766], ["W", "2m", 0.083, 0, 0.5834], ["W", "2m", 0.1252, 0, 0.0849], ["W", "2m", 0.1921, 0, 0.4176], ["W", "2m", 0.2537, 0, 0.7605], ["W", "2m", 0.2865, 0, 0.9506], ["W", "2m", 0.3449, 0, 0.2797], ["W", "2m", 0.3725, 0, 0.6277], ["W", "2m", 0.4998, 0, 0.8568], ["O", "1a", 0, 0, 0], ["O", "2m", 0.0289, 0, 0.146], ["O", "2m", 0.0738, 0, 0.4687], ["O", "2m", 0.0862, 0, 0.312], ["O", "2m", 0.105, 0, 0.6998], ["O", "2m", 0.1756, 0, 0.8413], ["O", "2m", 0.2067, 0, 0.0231], ["O", "2m", 0.2267, 0, 0.1898], ["O", "2m", 0.2336, 0, 0.6398], ["O", "2m", 0.2896, 0, 0.3589], ["O", "2m", 0.3081, 0, 0.5215], ["O", "2m", 0.3619, 0, 0.8711], ["O", "2m", 0.3891, 0, 0.7455], ["O", "2m", 0.4115, 0, 0.1961], ["O", "2m", 0.4145, 0, 0.0414], ["O", "2m", 0.4882, 0, 0.3512], ["O", "2n", 0.0338, 0.5, 0.7772], ["O", "2n", 0.0812, 0.5, 0.5835], ["O", "2n", 0.1251, 0.5, 0.0878], ["O", "2n", 0.1899, 0.5, 0.4208], ["O", "2n", 0.2527, 0.5, 0.7606], ["O", "2n", 0.2853, 0.5, 0.9495], ["O", "2n", 0.3498, 0.5, 0.2793], ["O", "2n", 0.3721, 0.5, 0.6322], ["O", "2n", 0.4906, 0.5, 0.8563]]}}, "values": {"volume_Å3_per_atom": 13.32, "density_g_per_cm3": 7.62, "formation_energy_eV_per_atom": -2.17, "band_gap_eV": 0.0, "magnetic_order": "antiferromagnetic", "net_spin_moment_μB_per_formula_unit": 0.0, "largest_atomic_spin_moment_μB": 0.58}, "measured": ["Measured at an unlisted temperature: a = 14.028 Å, b = 3.783 Å, c = 17.704 Å and β = 110.59° (Lamire et al., Revue de Chimie Minerale 24, 369, 1987; COD 1001678). The relaxed volume is 1.4% larger. In the measured cell, the relaxed fractional coordinates put every atom within 0.14 Å of its measured place."], "notes_on_the_results": {"notes": ["Relaxed W₁₈O₄₉: space group P2/m, 67 atoms in the primitive cell, 13.32 Å³ per atom, 7.62 g/cm³", "Neighbours: W1, W3, W7, W8 and W9 have 6 O at 1.77 to 2.11 Å [WO₆ octahedron, uneven bonds, angles 70 to 109°]. W2, W4 and W6 have 6 O at 1.89 to 2.08 Å [WO₆ octahedron, angles 72 to 104°]. W5 has 7 O at 1.89 to 2.07 Å [WO₇ pentagonal bipyramid]. O1, O4, O7, O8, O10, O11, O15, O17, O18, O19, O20, O21, O22, O23, O24 and O25 have 2 W at 1.80 to 2.00 Å (159 to 180° apart). O2 and O14 have 2 W (1 at 1.77 and 1 at 2.07 Å) (164 to 166° apart). O3, O6, O9, O12 and O13 have 3 W at 1.98 to 2.11 Å. O5 has 3 W (1 at 1.97, 1 at 2.01 and 1 at 2.10 Å). O16 has 2 W at 1.84 and 1.98 Å (154° apart). The shortest W–W distance is 2.94 Å.", "DFT ends in this structure from the starting structure.", "Formation energy: −2.170 eV per atom, from W's fitted energy and O₂'s fitted energy.", "Magnetism: antiferromagnetic, with no net moment. Spins are opposed in all of the W2–W2 pairs at 2.94 Å and in none of the W2–W4 pairs at 3.76 Å. The spins form (100) layers 1.2 to 5.6 Å apart, three up and three down. The pairs that O bridges at over 140° are W–O–W at 3.79 Å (177 to 179°), all parallel. The moments within atomic spheres, whose radii are about 0.4 of each atom's shortest bond and so grow with it, are W1 ±0.05, W2 ±0.51, W3 ±0.11, W4 ±0.55, W5 ±0.21, W6 ±0.58, W7 ±0.09, W8 ±0.09, W9 ±0.06, O4 ±0.03, O7 ±0.06, O10 ±0.05, O11 ±0.05, O15 ±0.04, O18 ±0.08, O20 ±0.10, O21 ±0.06, O22 ±0.10 μB.", "This is the lowest state found from 18 collinear starts. On the structure relaxed from parallel spins, rougher runs with fewer k-points give the states these energies in meV per magnetic atom, by the share of pairs that are opposed: this order (all of W2–W2 at 3.13 Å, none of W2–W5 at 3.25 Å, none of W5–W6 at 3.29 Å, all of W2–W4 at 3.80 Å and all of W6–W6 at 5.60 Å), −0.4; none of W2–W2 at 3.13 Å, none of W2–W5 at 3.25 Å, none of W5–W6 at 3.29 Å, none of W2–W4 at 3.80 Å and all of W6–W6 at 5.60 Å, −0.2; parallel, 0. With each relaxed and with the full k-points, this state lies 19.2 meV per magnetic atom below parallel spins. The list leaves out further states, from +5.2 up. The atoms that count as magnetic here are 1/3 of the W.", "This order ends lower than in the list, after a relaxation that shifts atoms by up to 0.11 Å.", "Occupations of the d shells' natural orbitals, out of 1 for each spin, with U = 3 eV on W: W1, majority 0.38 × 3, 0.37, 0.34 and minority 0.38, 0.37, 0.33, 0.32 × 2; W2, majority 0.93, 0.46, 0.37, 0.35, 0.33 and minority 0.35, 0.32, 0.25, 0.23, 0.19; W3, majority 0.40 × 3, 0.37, 0.36 and minority 0.37, 0.36, 0.35, 0.29 × 2; W4, majority 0.89, 0.46, 0.44, 0.36, 0.32 and minority 0.34, 0.31, 0.23, 0.22, 0.16. Other sites are left out.", "These electrons may settle in several states, and this is the lowest that a search found in this cell.", "Band gap (r²SCAN+U): none, so it is a metal. Its Fermi level lies about 1.2 eV above a gap of about 0.4 eV, with 8 electrons between them for every 67 atoms. The density of states at the Fermi level, averaged over about 0.1 eV, is 0.07 per eV per atom.", "Spin–orbit coupling: no result, so neither the bands nor the formation energy is corrected for it. The run didn't finish."], "on_the_method": {"caveats": ["Spin–orbit coupling: no result, so neither the bands nor the formation energy is corrected for it."]}}, "run_times": {"this_calculation": ["The learned potential PET-MAD, first guess at the structure, which DFT may not use (67 atoms): 29 s on 4 vCPUs (Intel Xeon).", "r²SCAN+U single point, 65 runs: from 13 s (67 atoms, 24 k-points, light settings) to 11 min (67 atoms, 120 k-points, spin-polarised) on 16 vCPUs, summing to 2.0 h.", "r²SCAN+U search for the lowest filling of the orbitals, 4 runs (67 atoms, 4 k-points, spin-polarised, light settings): 94 s to 9.4 min each on 16 vCPUs, summing to 17 min.", "r²SCAN+U relaxation, 13 runs: from 74 s (67 atoms, 21 k-points, spin-polarised, 7 steps) to 20 min (134 atoms, 24 k-points, spin-polarised, 7 steps) on 16 vCPUs, summing to 1.7 h.", "r²SCAN+U relaxation, 4 runs (spin-polarised): from 12 min (134 atoms, 60 k-points, 5 steps) to 60 min (67 atoms, 120 k-points, 20 steps) on 32 vCPUs, summing to 97 min.", "r²SCAN+U single point, 4 runs (spin-polarised, light settings): from 7.4 min to 13 min (both of those: 134 atoms, 16 k-points) on 16 vCPUs (AMD EPYC), summing to 45 min.", "r²SCAN+U single point (67 atoms, 120 k-points, spin-polarised): 17 min on 32 vCPUs (Intel Xeon).", "r²SCAN+U single point with band energies (67 atoms, 108 k-points, bands at 94 k-points, spin-polarised): 9.2 min on 16 vCPUs (AMD EPYC).", "r²SCAN+U single point with density of states (67 atoms, 30 k-points, 240-point k-mesh for the density of states, spin-polarised): 4.5 min on 16 vCPUs (Intel Xeon).", "r²SCAN+U+SOC single point with density of states, out of memory (67 atoms, 30 k-points, 240-point k-mesh for the density of states): 4.2 min on 32 vCPUs (AMD EPYC).", "Together these used 143 vCPU-hours."]}}